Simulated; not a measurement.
{"material": "amorphous Si₀.₈Al₀.₂O₁.₃₈N₀.₃₅ on 4H-SiC", "family": "amorphous insulators on GaN and silicon carbide", "design": {"channel": "4H-SiC", "host": "Si", "guest": "Al", "share": 0.2, "nitrogen": 0.2}, "what": "one periodic stack of amorphous Si₀.₈Al₀.₂O₁.₃₈N₀.₃₅ and 4H-SiC(0001), with two interfaces", "formula": "Al8C120H24N16O64Si152", "method": "Quenched from the melt with the learned potential PET-MAD, and partly relaxed in r²SCAN with the channel's inner planes held. The barriers use this stack's line-up, HSE06 edges for the channel, and dielectric-dependent PBE0 edges for the vibrating glass. The channel is two mirrored halves, whose backs are capped with hydrogen and face each other across a gap.", "check_against_measurements": {"summary": "Barriers for holes were compared with 18 photoemission values from three groups, mostly of simple oxides on GaN. A change of insulator within one group's values was 0.63 eV off, against 1.03 eV for predicting no change, but among the metal oxides alone it was hardly better than predicting no change. Barriers for electrons failed the same check (1.6 eV off, no better than no change), and oxynitrides, the interface's own dipole and the other properties are unchecked.", "properties": {"barrier for holes": {"bar": "missed, with an error in a change of 0.63 eV, where 0.5 was allowed and predicting no change gives 1.03", "least_change_taken_as_resolved": "0.65 eV"}}, "failed": {"barrier for electrons": "an error in a change of 1.63 eV, against a bar of 0.50 and 1.60 for predicting no change"}}, "known_limit": "Against 12 measured cases on GaN and SiC, ten of this method's conduction edges were within about 0.8 eV, as often high as low. MgO's was about 3 eV too low, and that of an oxide of Al and Ti 1.5 eV too high. So a change in the barrier for electrons between insulators was no better than predicting none.", "caveats": ["By our own rule, a cell is partly crystallised if its cations' strongest Bragg peak is over half a perfect crystal's. Glassy ones have 0.15 to 0.4 of it, and some lie between.", "The hybrid's gaps of these glasses can miss those of real films by about 2 eV either way. Silica's is 9.9 eV against a measured 8.9 (Afanas'ev and Stesmans, 2000), and MgO's barriers on GaN are 2.3 eV for holes and 0.1 for electrons, against a measured 1.2 and 2.8 (Supardan and colleagues, 2019)."], "against_photoemission": "This very pair wasn't compared. In the check's SiO₂ on 4H-SiC, the insulator's conduction edge over the channel's valence edge is 0.13 eV above one group's measured value, and the barrier for holes is 0.88 eV above one group's measured value. Nitrogen moves the valence edge, and this design may miss by another amount.", "quench_ps": 13.8, "partly_crystallised": false, "strongest_bragg_peak_of_the_cations": 0.183, "barriers_ev": {"electrons": 2.463, "holes": 1.881}, "r2scan_gap_at_one_k_point_ev": 1.621, "largest_force_left_ev_angstrom": 0.116, "structure_from_learned_potential": {"lattice_angstrom": [[9.228, 5.328, 0.0], [-9.228, 5.328, 0.0], [0.0, 0.0, 46.04]], "sites_fractional": [["Si", 0.0038, 0.5043, 0.5939], ["Si", 0.1646, 0.835, 0.5945], ["Si", 0.9967, 0.0001, 0.5935], ["Si", 0.1683, 0.3434, 0.5952], ["Si", 0.3366, 0.6698, 0.5918], ["Si", 0.3278, 0.1651, 0.5967], ["Si", 0.4927, 0.4928, 0.6003], ["Si", 0.6641, 0.8321, 0.593], ["Si", 0.4994, 0.9991, 0.5951], ["Si", 0.6726, 0.3379, 0.5975], ["Si", 0.8345, 0.6676, 0.5944], ["Si", 0.8354, 0.1667, 0.5942], ["C", 0.1679, 0.6703, 0.5804], ["C", 0.3336, 0.0012, 0.5821], ["C", 0.1653, 0.1711, 0.5823], ["C", 0.3356, 0.5017, 0.5807], ["C", 0.502, 0.8367, 0.5799], ["C", 0.5006, 0.3302, 0.5843], ["C", 0.6635, 0.6636, 0.5834], ["C", 0.8312, 0.9987, 0.5803], ["C", 0.6671, 0.1686, 0.5834], ["C", 0.8342, 0.5006, 0.5813], ["C", 0.9992, 0.8346, 0.5805], ["C", 0.9986, 0.3347, 0.581], ["Si", 0.1664, 0.6673, 0.5399], ["Si", 0.3336, 0.0005, 0.5407], ["Si", 0.1669, 0.1682, 0.5408], ["Si", 0.3342, 0.4997, 0.5405], ["Si", 0.5003, 0.8339, 0.5395], ["Si", 0.5002, 0.3328, 0.5419], ["Si", 0.6652, 0.6652, 0.5412], ["Si", 0.8331, 0.9996, 0.5397], ["Si", 0.6664, 0.1676, 0.541], ["Si", 0.833, 0.4995, 0.5404], ["Si", 0.9997, 0.8333, 0.54], ["Si", 0.9999, 0.3336, 0.5402], ["C", 0.1667, 0.5, 0.527], ["C", 0.3333, 0.8333, 0.527], ["C", 0.1667, 1.0, 0.527], ["C", 0.3333, 0.3333, 0.527], ["C", 0.5, 0.6667, 0.527], ["C", 0.5, 0.1667, 0.527], ["C", 0.6667, 0.5, 0.527], ["C", 0.8333, 0.8333, 0.527], ["C", 0.6667, 1.0, 0.527], ["C", 0.8333, 0.3333, 0.527], ["C", 0.0, 0.6667, 0.527], ["C", 0.0, 0.1667, 0.527], ["Si", 0.1667, 0.5, 0.4858], ["Si", 0.3333, 0.8333, 0.4858], ["Si", 0.1667, 1.0, 0.4858], ["Si", 0.3333, 0.3333, 0.4858], ["Si", 0.5, 0.6667, 0.4858], ["Si", 0.5, 0.1667, 0.4858], ["Si", 0.6667, 0.5, 0.4858], ["Si", 0.8333, 0.8333, 0.4858], ["Si", 0.6667, 1.0, 0.4858], ["Si", 0.8333, 0.3333, 0.4858], ["Si", 0.0, 0.6667, 0.4858], ["Si", 0.0, 0.1667, 0.4858], ["C", 0.1667, 0.6667, 0.4721], ["C", 0.3333, 0.0, 0.4721], ["C", 0.1667, 0.1667, 0.4721], ["C", 0.3333, 0.5, 0.4721], ["C", 0.5, 0.8333, 0.4721], ["C", 0.5, 0.3333, 0.4721], ["C", 0.6667, 0.6667, 0.4721], ["C", 0.8333, 0.0, 0.4721], ["C", 0.6667, 0.1667, 0.4721], ["C", 0.8333, 0.5, 0.4721], ["C", 0.0, 0.8333, 0.4721], ["C", 0.0, 0.3333, 0.4721], ["Si", 0.1667, 0.6667, 0.4311], ["Si", 0.3333, 0.0, 0.4311], ["Si", 0.1667, 0.1667, 0.4311], ["Si", 0.3333, 0.5, 0.4311], ["Si", 0.5, 0.8333, 0.4311], ["Si", 0.5, 0.3333, 0.4311], ["Si", 0.6667, 0.6667, 0.4311], ["Si", 0.8333, 0.0, 0.4311], ["Si", 0.6667, 0.1667, 0.4311], ["Si", 0.8333, 0.5, 0.4311], ["Si", 0.0, 0.8333, 0.4311], ["Si", 0.0, 0.3333, 0.4311], ["C", 1.0, 0.5, 0.4176], ["C", 0.1667, 0.8333, 0.4176], ["C", 0.0, 0.0, 0.4176], ["C", 0.1667, 0.3333, 0.4176], ["C", 0.3333, 0.6667, 0.4176], ["C", 0.3333, 0.1667, 0.4176], ["C", 0.5, 0.5, 0.4176], ["C", 0.6667, 0.8333, 0.4176], ["C", 0.5, 1.0, 0.4176], ["C", 0.6667, 0.3333, 0.4176], ["C", 0.8333, 0.6667, 0.4176], ["C", 0.8333, 0.1667, 0.4176], ["Si", 1.0, 0.5, 0.3765], ["Si", 0.1667, 0.8333, 0.3765], ["Si", 0.0, 0.0, 0.3765], ["Si", 0.1667, 0.3333, 0.3765], ["Si", 0.3333, 0.6667, 0.3765], ["Si", 0.3333, 0.1667, 0.3765], ["Si", 0.5, 0.5, 0.3765], ["Si", 0.6667, 0.8333, 0.3765], ["Si", 0.5, 1.0, 0.3765], ["Si", 0.6667, 0.3333, 0.3765], ["Si", 0.8333, 0.6667, 0.3765], ["Si", 0.8333, 0.1667, 0.3765], ["C", 0.1667, 0.6667, 0.3628], ["C", 0.3333, 0.0, 0.3628], ["C", 0.1667, 0.1667, 0.3628], ["C", 0.3333, 0.5, 0.3628], ["C", 0.5, 0.8333, 0.3628], ["C", 0.5, 0.3333, 0.3628], ["C", 0.6667, 0.6667, 0.3628], ["C", 0.8333, 0.0, 0.3628], ["C", 0.6667, 0.1667, 0.3628], ["C", 0.8333, 0.5, 0.3628], ["C", 0.0, 0.8333, 0.3628], ["C", 0.0, 0.3333, 0.3628], ["H", 0.1667, 0.6667, 0.3395], ["H", 0.3333, 0.0, 0.3395], ["H", 0.1667, 0.1667, 0.3395], ["H", 0.3333, 0.5, 0.3395], ["H", 0.5, 0.8333, 0.3395], ["H", 0.5, 0.3333, 0.3395], ["H", 0.6667, 0.6667, 0.3395], ["H", 0.8333, 0.0, 0.3395], ["H", 0.6667, 0.1667, 0.3395], ["H", 0.8333, 0.5, 0.3395], ["H", 0.0, 0.8333, 0.3395], ["H", 0.0, 0.3333, 0.3395], ["Si", 0.9975, 0.4979, 0.0004], ["Si", 0.1736, 0.8363, 0.9971], ["Si", 0.9872, 0.9984, 0.9958], ["Si", 0.165, 0.3356, 0.9992], ["Si", 0.3346, 0.6704, 0.0004], ["Si", 0.3335, 0.1715, 0.9965], ["Si", 0.5004, 0.5026, 0.0061], ["Si", 0.663, 0.8386, 0.0013], ["Si", 0.5009, 0.0031, 0.0015], ["Si", 0.6683, 0.3344, 0.0014], ["Si", 0.8331, 0.6626, 0.9984], ["Si", 0.8333, 0.1707, 0.0022], ["C", 0.1654, 0.6672, 0.0127], ["C", 0.3327, 0.0049, 0.0127], ["C", 0.1621, 0.1639, 0.0107], ["C", 0.3339, 0.5028, 0.0137], ["C", 0.4978, 0.8346, 0.0153], ["C", 0.4997, 0.3347, 0.0129], ["C", 0.6686, 0.67, 0.0129], ["C", 0.8313, 0.0017, 0.0142], ["C", 0.6653, 0.1679, 0.0152], ["C", 0.8329, 0.501, 0.0146], ["C", 0.0008, 0.8349, 0.0096], ["C", 0.0013, 0.3356, 0.015], ["Si", 0.1662, 0.6672, 0.0542], ["Si", 0.3323, 0.0008, 0.054], ["Si", 0.1647, 0.1646, 0.0532], ["Si", 0.3331, 0.5006, 0.0553], ["Si", 0.4996, 0.8339, 0.0554], ["Si", 0.4995, 0.3327, 0.0551], ["Si", 0.6675, 0.6674, 0.0551], ["Si", 0.8338, 0.0009, 0.0549], ["Si", 0.6665, 0.1667, 0.0555], ["Si", 0.8339, 0.5005, 0.055], ["Si", 0.0011, 0.8342, 0.0531], ["Si", 0.0004, 0.3337, 0.0551], ["C", 0.1667, 0.5, 0.0682], ["C", 0.3333, 0.8333, 0.0682], ["C", 0.1667, 1.0, 0.0682], ["C", 0.3333, 0.3333, 0.0682], ["C", 0.5, 0.6667, 0.0682], ["C", 0.5, 0.1667, 0.0682], ["C", 0.6667, 0.5, 0.0682], ["C", 0.8333, 0.8333, 0.0682], ["C", 0.6667, 1.0, 0.0682], ["C", 0.8333, 0.3333, 0.0682], ["C", 0.0, 0.6667, 0.0682], ["C", 0.0, 0.1667, 0.0682], ["Si", 0.1667, 0.5, 0.1094], ["Si", 0.3333, 0.8333, 0.1094], ["Si", 0.1667, 1.0, 0.1094], ["Si", 0.3333, 0.3333, 0.1094], ["Si", 0.5, 0.6667, 0.1094], ["Si", 0.5, 0.1667, 0.1094], ["Si", 0.6667, 0.5, 0.1094], ["Si", 0.8333, 0.8333, 0.1094], ["Si", 0.6667, 1.0, 0.1094], ["Si", 0.8333, 0.3333, 0.1094], ["Si", 0.0, 0.6667, 0.1094], ["Si", 0.0, 0.1667, 0.1094], ["C", 0.1667, 0.6667, 0.1231], ["C", 0.3333, 0.0, 0.1231], ["C", 0.1667, 0.1667, 0.1231], ["C", 0.3333, 0.5, 0.1231], ["C", 0.5, 0.8333, 0.1231], ["C", 0.5, 0.3333, 0.1231], ["C", 0.6667, 0.6667, 0.1231], ["C", 0.8333, 0.0, 0.1231], ["C", 0.6667, 0.1667, 0.1231], ["C", 0.8333, 0.5, 0.1231], ["C", 0.0, 0.8333, 0.1231], ["C", 0.0, 0.3333, 0.1231], ["Si", 0.1667, 0.6667, 0.1641], ["Si", 0.3333, 0.0, 0.1641], ["Si", 0.1667, 0.1667, 0.1641], ["Si", 0.3333, 0.5, 0.1641], ["Si", 0.5, 0.8333, 0.1641], ["Si", 0.5, 0.3333, 0.1641], ["Si", 0.6667, 0.6667, 0.1641], ["Si", 0.8333, 0.0, 0.1641], ["Si", 0.6667, 0.1667, 0.1641], ["Si", 0.8333, 0.5, 0.1641], ["Si", 0.0, 0.8333, 0.1641], ["Si", 0.0, 0.3333, 0.1641], ["C", 1.0, 0.5, 0.1776], ["C", 0.1667, 0.8333, 0.1776], ["C", 0.0, 0.0, 0.1776], ["C", 0.1667, 0.3333, 0.1776], ["C", 0.3333, 0.6667, 0.1776], ["C", 0.3333, 0.1667, 0.1776], ["C", 0.5, 0.5, 0.1776], ["C", 0.6667, 0.8333, 0.1776], ["C", 0.5, 1.0, 0.1776], ["C", 0.6667, 0.3333, 0.1776], ["C", 0.8333, 0.6667, 0.1776], ["C", 0.8333, 0.1667, 0.1776], ["Si", 1.0, 0.5, 0.2188], ["Si", 0.1667, 0.8333, 0.2188], ["Si", 0.0, 0.0, 0.2188], ["Si", 0.1667, 0.3333, 0.2188], ["Si", 0.3333, 0.6667, 0.2188], ["Si", 0.3333, 0.1667, 0.2188], ["Si", 0.5, 0.5, 0.2188], ["Si", 0.6667, 0.8333, 0.2188], ["Si", 0.5, 1.0, 0.2188], ["Si", 0.6667, 0.3333, 0.2188], ["Si", 0.8333, 0.6667, 0.2188], ["Si", 0.8333, 0.1667, 0.2188], ["C", 0.1667, 0.6667, 0.2325], ["C", 0.3333, 0.0, 0.2325], ["C", 0.1667, 0.1667, 0.2325], ["C", 0.3333, 0.5, 0.2325], ["C", 0.5, 0.8333, 0.2325], ["C", 0.5, 0.3333, 0.2325], ["C", 0.6667, 0.6667, 0.2325], ["C", 0.8333, 0.0, 0.2325], ["C", 0.6667, 0.1667, 0.2325], ["C", 0.8333, 0.5, 0.2325], ["C", 0.0, 0.8333, 0.2325], ["C", 0.0, 0.3333, 0.2325], ["H", 0.1667, 0.6667, 0.2557], ["H", 0.3333, 0.0, 0.2557], ["H", 0.1667, 0.1667, 0.2557], ["H", 0.3333, 0.5, 0.2557], ["H", 0.5, 0.8333, 0.2557], ["H", 0.5, 0.3333, 0.2557], ["H", 0.6667, 0.6667, 0.2557], ["H", 0.8333, 0.0, 0.2557], ["H", 0.6667, 0.1667, 0.2557], ["H", 0.8333, 0.5, 0.2557], ["H", 0.0, 0.8333, 0.2557], ["H", 0.0, 0.3333, 0.2557], ["O", 0.953, 0.6227, 0.7869], ["Si", 0.4338, 0.4146, 0.6697], ["N", 0.837, 0.5133, 0.6807], ["Al", 0.8412, 0.1828, 0.9015], ["N", 0.298, 0.9639, 0.7875], ["O", 0.1119, 0.9393, 0.83], ["O", 0.9914, 0.1715, 0.8159], ["O", 0.1976, 0.4111, 0.7852], ["O", 0.0976, 0.7218, 0.7], ["O", 0.1781, 0.4435, 0.8799], ["N", 0.3385, 0.681, 0.629], ["O", 0.8525, 0.5915, 0.8473], ["O", 0.4975, 0.661, 0.7639], ["O", 0.284, 0.3098, 0.9127], ["Si", 0.8728, 0.2862, 0.7221], ["O", 0.7315, 0.1577, 0.8223], ["O", 0.1027, 0.0986, 0.8714], ["Si", 0.1888, 0.8942, 0.7032], ["N", 0.4722, 0.4685, 0.6351], ["Al", 0.6586, 0.9772, 0.6962], ["O", 0.7613, 0.7722, 0.9237], ["O", 0.6889, 0.944, 0.7303], ["O", 0.9058, 0.2755, 0.8687], ["O", 0.7975, 0.5709, 0.9057], ["O", 0.4954, 0.1695, 0.8423], ["Si", 0.572, 0.808, 0.8408], ["Si", 0.1514, 0.2937, 0.933], ["O", 0.0198, 0.8939, 0.7752], ["N", 0.5727, 0.0535, 0.8773], ["Si", 0.3788, 0.6377, 0.695], ["O", 0.9403, 0.988, 0.9605], ["O", 0.4886, 0.2424, 0.9016], ["Al", 0.6757, 0.3285, 0.6783], ["O", 0.5657, 0.4902, 0.9397], ["O", 0.4816, 0.5702, 0.6884], ["O", 0.1632, 0.3816, 0.6296], ["Si", 0.5644, 0.9161, 0.8983], ["O", 0.2837, 0.9996, 0.8773], ["O", 0.6617, 0.8563, 0.6303], ["Si", 0.9355, 0.5934, 0.7109], ["O", 0.5369, 0.7848, 0.8751], ["O", 0.0126, 0.2741, 0.7143], ["O", 0.5004, 0.976, 0.631], ["O", 0.8493, 0.6546, 0.6297], ["O", 0.7703, 0.9955, 0.7841], ["O", 0.1399, 0.9692, 0.679], ["Si", 0.3703, 0.2916, 0.7685], ["Si", 0.3937, 0.8722, 0.793], ["Al", 0.1858, 0.2839, 0.8766], ["O", 0.7886, 0.2039, 0.7514], ["N", 0.4785, 0.4325, 0.792], ["Al", 0.9482, 0.562, 0.821], ["O", 0.2174, 0.17, 0.7904], ["O", 0.2841, 0.1303, 0.6316], ["O", 0.8038, 0.9911, 0.677], ["O", 0.8401, 0.143, 0.6295], ["O", 0.2665, 0.3192, 0.6815], ["O", 0.0085, 0.8134, 0.8809], ["Si", 0.5777, 0.0737, 0.8398], ["O", 0.1509, 0.8524, 0.6299], ["Si", 0.1819, 0.5318, 0.6433], ["N", 0.2708, 0.3421, 0.838], ["Si", 0.6888, 0.0301, 0.7584], ["Si", 0.7824, 0.9137, 0.9407], ["N", 0.7285, 0.9952, 0.9156], ["Si", 0.1388, 0.988, 0.6443], ["O", 0.3473, 0.6932, 0.9652], ["O", 0.2127, 0.8383, 0.9617], ["N", 0.0208, 0.5246, 0.6319], ["O", 0.8229, 0.6443, 0.9635], ["O", 0.4941, 0.9885, 0.9663], ["N", 0.4864, 0.8967, 0.8252], ["Si", 0.4543, 0.1225, 0.8779], ["Si", 0.8164, 0.068, 0.8159], ["N", 0.1809, 0.3616, 0.9641], ["Si", 0.8375, 0.0014, 0.6439], ["Al", 0.3068, 0.5771, 0.765], ["Si", 0.1568, 0.2823, 0.8079], ["O", 0.7492, 0.6895, 0.7804], ["N", 0.9834, 0.9885, 0.6317], ["Si", 0.7312, 0.6137, 0.933], ["O", 0.0473, 0.4876, 0.8326], ["N", 0.3168, 0.9839, 0.7246], ["Si", 0.8727, 0.5304, 0.6453], ["O", 0.5192, 0.3313, 0.6813], ["O", 0.9272, 0.4566, 0.7279], ["Si", 0.4, 0.0418, 0.756], ["O", 0.3562, 0.1974, 0.9617], ["O", 0.2963, 0.3223, 0.7419], ["N", 0.4806, 0.8209, 0.6819], ["O", 0.2209, 0.5579, 0.677], ["Si", 0.582, 0.6223, 0.7868], ["O", 0.2888, 0.7064, 0.7842], ["O", 0.9683, 0.4743, 0.9653], ["Si", 0.0368, 0.4424, 0.8672], ["Si", 0.1582, 0.9823, 0.7969], ["Si", 0.4259, 0.4655, 0.8244], ["Si", 0.4817, 0.8254, 0.6452], ["Si", 0.3642, 0.842, 0.951], ["O", 0.8106, 0.309, 0.9192], ["Si", 0.8246, 0.3283, 0.9527], ["O", 0.462, 0.2163, 0.7594], ["O", 0.8949, 0.6837, 0.7344], ["O", 0.4142, 0.8511, 0.9178], ["Si", 0.9181, 0.6367, 0.8801], ["O", 0.7209, 0.3652, 0.6343], ["O", 0.7481, 0.9287, 0.8379], ["Al", 0.2009, 0.3485, 0.7136], ["O", 0.6595, 0.8451, 0.9665], ["O", 0.0147, 0.2096, 0.9135], ["N", 0.5353, 0.6469, 0.8235], ["O", 0.8308, 0.189, 0.9671], ["Al", 0.4397, 0.3099, 0.9309], ["O", 0.7316, 0.2068, 0.6962], ["O", 0.0221, 0.568, 0.8848], ["N", 0.5175, 0.9857, 0.7667], ["Si", 0.906, 0.7216, 0.7691], ["O", 0.2878, 0.5591, 0.7258], ["O", 0.6813, 0.3284, 0.9663], ["Si", 0.1249, 0.9642, 0.8658]]}, "structure_after_r2scan": {"lattice_angstrom": [[9.228, 5.328, 0.0], [-9.228, 5.328, 0.0], [0.0, 0.0, 46.04]], "sites_fractional": [["Si", 0.0043, 0.5031, 0.5942], ["Si", 0.1652, 0.8342, 0.5945], ["Si", 0.998, 0.999, 0.5937], ["Si", 0.1686, 0.3421, 0.5953], ["Si", 0.3369, 0.6685, 0.5921], ["Si", 0.3286, 0.1642, 0.5967], ["Si", 0.4934, 0.4907, 0.6004], ["Si", 0.6649, 0.8312, 0.5932], ["Si", 0.4997, 0.9978, 0.5953], ["Si", 0.6732, 0.3366, 0.5976], ["Si", 0.8351, 0.6664, 0.5948], ["Si", 0.8359, 0.1653, 0.5945], ["C", 0.1682, 0.6693, 0.5806], ["C", 0.3345, 0.0003, 0.5821], ["C", 0.166, 0.1705, 0.5823], ["C", 0.3363, 0.5006, 0.5809], ["C", 0.5025, 0.8356, 0.5801], ["C", 0.5015, 0.3293, 0.5842], ["C", 0.6647, 0.6631, 0.5836], ["C", 0.832, 0.9978, 0.5805], ["C", 0.6677, 0.1672, 0.5836], ["C", 0.8348, 0.4998, 0.5814], ["C", 0.9994, 0.8333, 0.5805], ["C", 0.9986, 0.3333, 0.5812], ["Si", 0.1665, 0.6671, 0.5401], ["Si", 0.334, 0.0004, 0.5409], ["Si", 0.1671, 0.1682, 0.5409], ["Si", 0.3343, 0.4995, 0.5406], ["Si", 0.5003, 0.8336, 0.5397], ["Si", 0.5003, 0.3323, 0.542], ["Si", 0.6656, 0.6652, 0.5414], ["Si", 0.8333, 0.9994, 0.5399], ["Si", 0.6664, 0.1673, 0.5412], ["Si", 0.8332, 0.4994, 0.5405], ["Si", 0.9996, 0.833, 0.5401], ["Si", 0.9996, 0.3333, 0.5404], ["C", 0.1667, 0.5, 0.527], ["C", 0.3333, 0.8333, 0.527], ["C", 0.1667, 1.0, 0.527], ["C", 0.3333, 0.3333, 0.527], ["C", 0.5, 0.6667, 0.527], ["C", 0.5, 0.1667, 0.527], ["C", 0.6667, 0.5, 0.527], ["C", 0.8333, 0.8333, 0.527], ["C", 0.6667, 1.0, 0.527], ["C", 0.8333, 0.3333, 0.527], ["C", 0.0, 0.6667, 0.527], ["C", 0.0, 0.1667, 0.527], ["Si", 0.1667, 0.5, 0.4858], ["Si", 0.3333, 0.8333, 0.4858], ["Si", 0.1667, 1.0, 0.4858], ["Si", 0.3333, 0.3333, 0.4858], ["Si", 0.5, 0.6667, 0.4858], ["Si", 0.5, 0.1667, 0.4858], ["Si", 0.6667, 0.5, 0.4858], ["Si", 0.8333, 0.8333, 0.4858], ["Si", 0.6667, 1.0, 0.4858], ["Si", 0.8333, 0.3333, 0.4858], ["Si", 0.0, 0.6667, 0.4858], ["Si", 0.0, 0.1667, 0.4858], ["C", 0.1667, 0.6667, 0.4721], ["C", 0.3333, 0.0, 0.4721], ["C", 0.1667, 0.1667, 0.4721], ["C", 0.3333, 0.5, 0.4721], ["C", 0.5, 0.8333, 0.4721], ["C", 0.5, 0.3333, 0.4721], ["C", 0.6667, 0.6667, 0.4721], ["C", 0.8333, 0.0, 0.4721], ["C", 0.6667, 0.1667, 0.4721], ["C", 0.8333, 0.5, 0.4721], ["C", 0.0, 0.8333, 0.4721], ["C", 0.0, 0.3333, 0.4721], ["Si", 0.1667, 0.6667, 0.4311], ["Si", 0.3333, 0.0, 0.4311], ["Si", 0.1667, 0.1667, 0.4311], ["Si", 0.3333, 0.5, 0.4311], ["Si", 0.5, 0.8333, 0.4311], ["Si", 0.5, 0.3333, 0.4311], ["Si", 0.6667, 0.6667, 0.4311], ["Si", 0.8333, 0.0, 0.4311], ["Si", 0.6667, 0.1667, 0.4311], ["Si", 0.8333, 0.5, 0.4311], ["Si", 0.0, 0.8333, 0.4311], ["Si", 0.0, 0.3333, 0.4311], ["C", 1.0, 0.5, 0.4176], ["C", 0.1667, 0.8333, 0.4176], ["C", 0.0, 0.0, 0.4176], ["C", 0.1667, 0.3333, 0.4176], ["C", 0.3333, 0.6667, 0.4176], ["C", 0.3333, 0.1667, 0.4176], ["C", 0.5, 0.5, 0.4176], ["C", 0.6667, 0.8333, 0.4176], ["C", 0.5, 1.0, 0.4176], ["C", 0.6667, 0.3333, 0.4176], ["C", 0.8333, 0.6667, 0.4176], ["C", 0.8333, 0.1667, 0.4176], ["Si", 1.0, 0.5, 0.3765], ["Si", 0.1667, 0.8333, 0.3765], ["Si", 0.0, 0.0, 0.3765], ["Si", 0.1667, 0.3333, 0.3765], ["Si", 0.3333, 0.6667, 0.3765], ["Si", 0.3333, 0.1667, 0.3765], ["Si", 0.5, 0.5, 0.3765], ["Si", 0.6667, 0.8333, 0.3765], ["Si", 0.5, 1.0, 0.3765], ["Si", 0.6667, 0.3333, 0.3765], ["Si", 0.8333, 0.6667, 0.3765], ["Si", 0.8333, 0.1667, 0.3765], ["C", 0.1667, 0.6667, 0.3628], ["C", 0.3333, 0.0, 0.3628], ["C", 0.1667, 0.1667, 0.3628], ["C", 0.3333, 0.5, 0.3628], ["C", 0.5, 0.8333, 0.3628], ["C", 0.5, 0.3333, 0.3628], ["C", 0.6667, 0.6667, 0.3628], ["C", 0.8333, 0.0, 0.3628], ["C", 0.6667, 0.1667, 0.3628], ["C", 0.8333, 0.5, 0.3628], ["C", 0.0, 0.8333, 0.3628], ["C", 0.0, 0.3333, 0.3628], ["H", 0.1667, 0.6667, 0.3395], ["H", 0.3333, 0.0, 0.3395], ["H", 0.1667, 0.1667, 0.3395], ["H", 0.3333, 0.5, 0.3395], ["H", 0.5, 0.8333, 0.3395], ["H", 0.5, 0.3333, 0.3395], ["H", 0.6667, 0.6667, 0.3395], ["H", 0.8333, 0.0, 0.3395], ["H", 0.6667, 0.1667, 0.3395], ["H", 0.8333, 0.5, 0.3395], ["H", 0.0, 0.8333, 0.3395], ["H", 0.0, 0.3333, 0.3395], ["Si", 0.9969, 0.4961, 0.0004], ["Si", 0.173, 0.8345, 0.9973], ["Si", 0.9868, 0.9963, 0.996], ["Si", 0.1656, 0.3346, 0.9991], ["Si", 0.3341, 0.6688, 0.0006], ["Si", 0.3333, 0.1691, 0.9966], ["Si", 0.4998, 0.5009, 0.0055], ["Si", 0.6625, 0.8361, 0.0015], ["Si", 0.5004, 0.0012, 0.0016], ["Si", 0.668, 0.3326, 0.0014], ["Si", 0.8325, 0.6609, 0.9987], ["Si", 0.8328, 0.1687, 0.0022], ["C", 0.1645, 0.6653, 0.0129], ["C", 0.3325, 0.0033, 0.0129], ["C", 0.1619, 0.1624, 0.0107], ["C", 0.3338, 0.5017, 0.0138], ["C", 0.498, 0.8333, 0.0154], ["C", 0.4994, 0.3333, 0.013], ["C", 0.6679, 0.668, 0.0131], ["C", 0.8309, 0.0002, 0.0142], ["C", 0.6648, 0.1662, 0.0152], ["C", 0.8327, 0.4999, 0.0147], ["C", 0.0005, 0.8334, 0.0097], ["C", 0.0013, 0.3339, 0.0149], ["Si", 0.1658, 0.6666, 0.0541], ["Si", 0.3322, 0.0005, 0.0539], ["Si", 0.1646, 0.1642, 0.053], ["Si", 0.3332, 0.5005, 0.0552], ["Si", 0.4997, 0.8337, 0.0553], ["Si", 0.4996, 0.3327, 0.055], ["Si", 0.667, 0.6667, 0.055], ["Si", 0.8336, 0.0007, 0.0547], ["Si", 0.6663, 0.1663, 0.0553], ["Si", 0.8337, 0.5001, 0.0549], ["Si", 0.0012, 0.8339, 0.053], ["Si", 0.0004, 0.3333, 0.0549], ["C", 0.1667, 0.5, 0.0682], ["C", 0.3333, 0.8333, 0.0682], ["C", 0.1667, 1.0, 0.0682], ["C", 0.3333, 0.3333, 0.0682], ["C", 0.5, 0.6667, 0.0682], ["C", 0.5, 0.1667, 0.0682], ["C", 0.6667, 0.5, 0.0682], ["C", 0.8333, 0.8333, 0.0682], ["C", 0.6667, 1.0, 0.0682], ["C", 0.8333, 0.3333, 0.0682], ["C", 0.0, 0.6667, 0.0682], ["C", 0.0, 0.1667, 0.0682], ["Si", 0.1667, 0.5, 0.1094], ["Si", 0.3333, 0.8333, 0.1094], ["Si", 0.1667, 1.0, 0.1094], ["Si", 0.3333, 0.3333, 0.1094], ["Si", 0.5, 0.6667, 0.1094], ["Si", 0.5, 0.1667, 0.1094], ["Si", 0.6667, 0.5, 0.1094], ["Si", 0.8333, 0.8333, 0.1094], ["Si", 0.6667, 1.0, 0.1094], ["Si", 0.8333, 0.3333, 0.1094], ["Si", 0.0, 0.6667, 0.1094], ["Si", 0.0, 0.1667, 0.1094], ["C", 0.1667, 0.6667, 0.1231], ["C", 0.3333, 0.0, 0.1231], ["C", 0.1667, 0.1667, 0.1231], ["C", 0.3333, 0.5, 0.1231], ["C", 0.5, 0.8333, 0.1231], ["C", 0.5, 0.3333, 0.1231], ["C", 0.6667, 0.6667, 0.1231], ["C", 0.8333, 0.0, 0.1231], ["C", 0.6667, 0.1667, 0.1231], ["C", 0.8333, 0.5, 0.1231], ["C", 0.0, 0.8333, 0.1231], ["C", 0.0, 0.3333, 0.1231], ["Si", 0.1667, 0.6667, 0.1641], ["Si", 0.3333, 0.0, 0.1641], ["Si", 0.1667, 0.1667, 0.1641], ["Si", 0.3333, 0.5, 0.1641], ["Si", 0.5, 0.8333, 0.1641], ["Si", 0.5, 0.3333, 0.1641], ["Si", 0.6667, 0.6667, 0.1641], ["Si", 0.8333, 0.0, 0.1641], ["Si", 0.6667, 0.1667, 0.1641], ["Si", 0.8333, 0.5, 0.1641], ["Si", 0.0, 0.8333, 0.1641], ["Si", 0.0, 0.3333, 0.1641], ["C", 1.0, 0.5, 0.1776], ["C", 0.1667, 0.8333, 0.1776], ["C", 0.0, 0.0, 0.1776], ["C", 0.1667, 0.3333, 0.1776], ["C", 0.3333, 0.6667, 0.1776], ["C", 0.3333, 0.1667, 0.1776], ["C", 0.5, 0.5, 0.1776], ["C", 0.6667, 0.8333, 0.1776], ["C", 0.5, 1.0, 0.1776], ["C", 0.6667, 0.3333, 0.1776], ["C", 0.8333, 0.6667, 0.1776], ["C", 0.8333, 0.1667, 0.1776], ["Si", 1.0, 0.5, 0.2188], ["Si", 0.1667, 0.8333, 0.2188], ["Si", 0.0, 0.0, 0.2188], ["Si", 0.1667, 0.3333, 0.2188], ["Si", 0.3333, 0.6667, 0.2188], ["Si", 0.3333, 0.1667, 0.2188], ["Si", 0.5, 0.5, 0.2188], ["Si", 0.6667, 0.8333, 0.2188], ["Si", 0.5, 1.0, 0.2188], ["Si", 0.6667, 0.3333, 0.2188], ["Si", 0.8333, 0.6667, 0.2188], ["Si", 0.8333, 0.1667, 0.2188], ["C", 0.1667, 0.6667, 0.2325], ["C", 0.3333, 0.0, 0.2325], ["C", 0.1667, 0.1667, 0.2325], ["C", 0.3333, 0.5, 0.2325], ["C", 0.5, 0.8333, 0.2325], ["C", 0.5, 0.3333, 0.2325], ["C", 0.6667, 0.6667, 0.2325], ["C", 0.8333, 0.0, 0.2325], ["C", 0.6667, 0.1667, 0.2325], ["C", 0.8333, 0.5, 0.2325], ["C", 0.0, 0.8333, 0.2325], ["C", 0.0, 0.3333, 0.2325], ["H", 0.1667, 0.6667, 0.2557], ["H", 0.3333, 0.0, 0.2557], ["H", 0.1667, 0.1667, 0.2557], ["H", 0.3333, 0.5, 0.2557], ["H", 0.5, 0.8333, 0.2557], ["H", 0.5, 0.3333, 0.2557], ["H", 0.6667, 0.6667, 0.2557], ["H", 0.8333, 0.0, 0.2557], ["H", 0.6667, 0.1667, 0.2557], ["H", 0.8333, 0.5, 0.2557], ["H", 0.0, 0.8333, 0.2557], ["H", 0.0, 0.3333, 0.2557], ["O", 0.9535, 0.6099, 0.7879], ["Si", 0.4377, 0.4111, 0.6697], ["N", 0.8378, 0.5088, 0.6811], ["Al", 0.8441, 0.1767, 0.9026], ["N", 0.2989, 0.951, 0.788], ["O", 0.1121, 0.9307, 0.8307], ["O", 0.992, 0.1569, 0.8167], ["O", 0.2006, 0.3989, 0.7864], ["O", 0.0954, 0.7184, 0.7014], ["O", 0.1789, 0.4315, 0.8811], ["N", 0.339, 0.6795, 0.6293], ["O", 0.851, 0.5745, 0.8483], ["O", 0.5003, 0.6484, 0.7653], ["O", 0.2853, 0.3023, 0.9128], ["Si", 0.8764, 0.2783, 0.7224], ["O", 0.7328, 0.1459, 0.8232], ["O", 0.098, 0.0844, 0.8732], ["Si", 0.1922, 0.8909, 0.7037], ["N", 0.4726, 0.4627, 0.6351], ["Al", 0.6611, 0.9689, 0.6966], ["O", 0.7594, 0.7653, 0.9238], ["O", 0.6909, 0.9345, 0.7306], ["O", 0.909, 0.2646, 0.8695], ["O", 0.7978, 0.5628, 0.9066], ["O", 0.4957, 0.1591, 0.8423], ["Si", 0.5726, 0.7965, 0.8418], ["Si", 0.1562, 0.2949, 0.9331], ["O", 0.0208, 0.8815, 0.7759], ["N", 0.5706, 0.0439, 0.8775], ["Si", 0.3814, 0.6317, 0.6952], ["O", 0.9384, 0.9819, 0.9608], ["O", 0.4874, 0.2341, 0.9014], ["Al", 0.679, 0.3227, 0.6783], ["O", 0.5645, 0.4841, 0.94], ["O", 0.486, 0.5663, 0.6886], ["O", 0.1641, 0.3814, 0.6297], ["Si", 0.5646, 0.9089, 0.8988], ["O", 0.2835, 0.9898, 0.8776], ["O", 0.6628, 0.8558, 0.6305], ["Si", 0.9345, 0.5857, 0.7117], ["O", 0.5388, 0.7763, 0.8763], ["O", 0.018, 0.2676, 0.7155], ["O", 0.5, 0.974, 0.6314], ["O", 0.849, 0.6519, 0.6301], ["O", 0.7715, 0.9847, 0.7846], ["O", 0.1444, 0.9661, 0.6792], ["Si", 0.3737, 0.2816, 0.7696], ["Si", 0.3952, 0.8598, 0.7936], ["Al", 0.1843, 0.2705, 0.8771], ["O", 0.7911, 0.1945, 0.7516], ["N", 0.4793, 0.4199, 0.7938], ["Al", 0.9479, 0.5475, 0.8218], ["O", 0.2186, 0.1572, 0.7908], ["O", 0.2848, 0.1279, 0.6316], ["O", 0.8072, 0.9883, 0.6772], ["O", 0.8415, 0.1413, 0.6297], ["O", 0.2712, 0.3158, 0.682], ["O", 0.0093, 0.8005, 0.8813], ["Si", 0.5773, 0.0624, 0.84], ["O", 0.1518, 0.8508, 0.6299], ["Si", 0.183, 0.5307, 0.6438], ["N", 0.2693, 0.3252, 0.8389], ["Si", 0.6913, 0.0205, 0.7588], ["Si", 0.7819, 0.9071, 0.941], ["N", 0.7283, 0.9896, 0.9161], ["Si", 0.1403, 0.9859, 0.6445], ["O", 0.3467, 0.6917, 0.9655], ["O", 0.2118, 0.8363, 0.962], ["N", 0.022, 0.5236, 0.6324], ["O", 0.8211, 0.6409, 0.9639], ["O", 0.4927, 0.9853, 0.9664], ["N", 0.4873, 0.8845, 0.826], ["Si", 0.4537, 0.1135, 0.8777], ["Si", 0.8165, 0.0551, 0.8166], ["N", 0.1879, 0.3638, 0.9641], ["Si", 0.839, 0.9997, 0.644], ["Al", 0.31, 0.5656, 0.7657], ["Si", 0.1572, 0.2674, 0.8086], ["O", 0.7514, 0.6782, 0.7828], ["N", 0.9849, 0.9867, 0.632], ["Si", 0.7305, 0.6077, 0.9333], ["O", 0.0515, 0.4793, 0.8338], ["N", 0.3216, 0.9778, 0.725], ["Si", 0.8732, 0.5282, 0.6457], ["O", 0.5234, 0.3273, 0.6812], ["O", 0.93, 0.449, 0.7279], ["Si", 0.4028, 0.0317, 0.7569], ["O", 0.3573, 0.1923, 0.9619], ["O", 0.3017, 0.3138, 0.7428], ["N", 0.4825, 0.8162, 0.6822], ["O", 0.2232, 0.5544, 0.6774], ["Si", 0.5835, 0.6095, 0.7885], ["O", 0.2911, 0.6942, 0.7847], ["O", 0.9675, 0.4714, 0.9653], ["Si", 0.039, 0.4322, 0.8681], ["Si", 0.1591, 0.9697, 0.7975], ["Si", 0.4224, 0.4537, 0.8256], ["Si", 0.4814, 0.8236, 0.6455], ["Si", 0.3626, 0.8391, 0.9511], ["O", 0.8111, 0.3035, 0.9192], ["Si", 0.8247, 0.3255, 0.9526], ["O", 0.4651, 0.2058, 0.7609], ["O", 0.8884, 0.6683, 0.7358], ["O", 0.4139, 0.8466, 0.9181], ["Si", 0.9181, 0.6239, 0.8809], ["O", 0.7229, 0.3625, 0.6344], ["O", 0.7486, 0.916, 0.8386], ["Al", 0.2068, 0.3416, 0.7146], ["O", 0.6587, 0.8388, 0.9666], ["O", 0.0144, 0.202, 0.9155], ["N", 0.5358, 0.6341, 0.8253], ["O", 0.83, 0.1865, 0.9672], ["Al", 0.4397, 0.3023, 0.931], ["O", 0.7355, 0.2019, 0.6965], ["O", 0.0221, 0.5555, 0.8862], ["N", 0.5201, 0.9755, 0.7676], ["Si", 0.9057, 0.709, 0.7704], ["O", 0.293, 0.551, 0.7262], ["O", 0.6818, 0.3259, 0.9662], ["Si", 0.1238, 0.9529, 0.8665]]}, "definitions": "The barrier for holes is the channel's valence edge less the insulator's, and that for electrons is the insulator's conduction edge less the channel's. By our own rule, the glass's valence edge passes over one filled level for every 20 anions, which in oxides usually puts it 0.2 to 0.7 eV under the highest, and with nitrogen can put it further. Its conduction edge passes over up to as many empty levels that are spread over fewer than ten atoms.", "run_times": ["r²SCAN and HSE06 on the channel's crystal (8 atoms): 8 s on 16 vCPUs (Intel Xeon).", "melt, quench and vibrations of the glass with PET-MAD, 6 runs (120 atoms): 2,501 to 3,074 s each on 4 vCPUs (AMD EPYC).", "r²SCAN relaxation of the glass in the DFT code, 6 runs (120 atoms): 108 to 483 s each on 16 vCPUs (AMD EPYC, Intel Xeon).", "levels of the glass in the DFT code, once with HSE06 and twice with dielectric-dependent PBE0, 6 runs (120 atoms): 172 to 740 s each on 16 vCPUs (AMD EPYC, Intel Xeon).", "melt and quench of the insulator on the channel with PET-MAD, 10 runs (288 atoms): 874 to 2,252 s each on 16 vCPUs (AMD EPYC, Intel Xeon).", "r²SCAN relaxation of the stack in the DFT code, 10 runs (384 atoms): 168 to 975 s each on 16 vCPUs (AMD EPYC, Intel Xeon)."]}